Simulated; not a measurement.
{"formula": "Mg2Ni3As", "space_group": "P6_3/mmc", "property": "relaxed structure and formation energy", "method": {"name": "r²SCAN", "program": "dft", "known_error": "On magnetic metals in our tests, it missed measured formation enthalpies by 0.08 eV per atom and volumes by 2% on average. Its competing phases and elements may have used any of our builds. Put on one zero, their energies agreed within 0.13 meV per atom in nine of ten, but about one magnetic run in fifty ended in another state."}, "notes": ["A learned potential took the relaxation's first steps, and DFT finished it. No distortion of lower symmetry was looked for, except any that an order of spins or orbitals brings, so the crystal may be unstable against one.", "The hull is built from a list of measured and predicted phases of these elements, in the same method. Most of those were relaxed by a learned potential and then loosely by DFT, which in a few left the potential's cell as it was.", "In our tests the cohesive energies of 22 transition metals missed by 0.4 eV per atom on average, and a compound carries its elements' errors in proportion.", "The states at the Fermi level are averaged over about 0.1 eV.", "The formation energy is relative to hcp Mg, ferromagnetic fcc Ni and black As (not its usual form)."], "caution": "Some of these results are doubtful; see the notes after them.", "values": {"formation_energy_eV_per_atom": -0.386, "energy_above_hull_meV_per_atom": 0, "cohesive_energy_eV_per_atom": 3.76, "band_gap_eV": 0.0, "states_at_fermi_level_per_eV_per_atom": 0.37, "unenhanced_sommerfeld_coefficient_mJ_per_K2_per_mol_of_atoms": 0.88, "density_g_per_cm3": 6.2, "volume_Å3_per_atom": 13.37, "magnetic_order": "antiferromagnetic", "kind_of_order_is_decided_in_this_method": false, "net_moment_μB_per_formula_unit": 0.0, "dimensions_of_bonding": 3, "is_polar": false, "nearest_neighbours_Å": {"Ni–As": 2.38, "Mg–Ni": 2.73}, "neighbours": {"Mg": "9 Ni (3 at 2.73 and 6 at 2.85 Å), 4 Mg (1 at 2.79 and 3 at 3.03 Å) and 3 As at 2.91 Å", "Ni": "2 As at 2.38 Å, 4 Ni (2 at 2.42 and 2 at 2.56 Å) and 6 Mg (2 at 2.73 and 4 at 2.85 Å)", "As": "6 Ni at 2.38 Å and 6 Mg at 2.91 Å"}, "lowest_mixture_of_other_formulas": [{"formula": "Mg3As2", "space_group": "Ia-3", "share_of_atoms": 0.417, "formation_energy_eV_per_atom": -0.794, "structure_is_from": "the Materials Project"}, {"formula": "Ni", "share_of_atoms": 0.333}, {"formula": "MgNi2", "space_group": "P6_3/mmc", "share_of_atoms": 0.25, "formation_energy_eV_per_atom": -0.167, "structure_is_from": "the Materials Project"}], "energy_above_that_mixture_meV_per_atom": -13}, "structure": {"cell": {"a": 4.976, "c": 7.485}, "sites": [["Mg", "4f", "1/3", "2/3", 0.0635], ["Ni", "6h", 0.8288, 0.6576, 0.25], ["As", "2a", 0, 0, 0]], "relaxed_in": "r²SCAN", "before_relaxation": {"source": "a guess, made by putting other elements into another crystal's structure, and relaxing or resizing it with learned potentials", "space_group": "P6_3/mmc", "cell": {"a": 4.96, "c": 7.514}, "sites": [["Mg", "4f", "1/3", "2/3", 0.064], ["Ni", "6h", 0.8293, 0.6586, 0.25], ["As", "2a", 0, 0, 0]]}}, "notes_on_the_results": {"notes": ["Through its 3 As, Mg shares edges with 3 Mg, and corners with 9 Mg (Mg–As–Mg 117 to 180°). That count leaves out Ni.", "Learned potentials relaxed some other structures of this formula and put them higher, and DFT didn't calculate them, so one may still be lower. The nearest is in space group R-3m, and is estimated to lie about 15 meV per atom higher.", "The relaxed crystal is itself among the listed phases, one built by analogy with a form of Mg₂Ni₃Sn.", "The magnetic order is undecided, since the lowest states are too close to rank with confidence. Only some starts reach its moments, and DFT often gives such a metal moments that the real one lacks, so this one's may not be real."]}, "run_times": {"relaxation_and_ground_state": ["The learned potential PET-OMat, first guess at the structure, which DFT may not use (12 atoms): 9 s on 4 vCPUs (AMD EPYC).", "r²SCAN single point, 15 runs (12 atoms): from 11 s (245 k-points, light settings) to 70 s (245 k-points, spin-polarised, light settings) on 4 vCPUs (Intel Xeon), summing to 8.7 min.", "r²SCAN single point, 6 runs (spin-polarised): from 11 s (24 atoms, 120 k-points, light settings) to 33 s (12 atoms, 700 k-points) on 16 vCPUs, summing to 2.2 min.", "r²SCAN relaxation (12 atoms, 320 k-points, 6 steps): 17 s on 16 vCPUs (Intel Xeon).", "r²SCAN single point with band energies (12 atoms, 700 k-points, bands at 129 k-points, spin-polarised): 73 s on 16 vCPUs (Intel Xeon).", "Together these used 94 vCPU-minutes."]}}